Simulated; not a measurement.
{"formula": "MnIr2Ga8", "space_group": "C2/m", "property": "electric field gradients and quadrupole couplings", "method": {"name": "r²SCAN", "program": "dft", "known_error": "These runs use the DFT code's usual PAW data, as the ground state did."}, "notes": ["The gradients are for atoms at rest. Vzz is the tensor's principal value of largest size. A coupling is the size of eQVzz/h, for the isotope's tabulated quadrupole moment Q (Stone, IAEA, INDC(NDS)-0833, 2021). A site's number counts its element's sites in the structure's order.", "Spin–orbit coupling is left out, which can move the gradients at and beside Ir. In our tests it moved some heavy elements' by next to nothing, and Bi's in Bi₂Se₃ by over half.", "The gradients are those of the magnetic state, whose order, uneven filling of the orbitals or slight distortion can give a site a gradient or an asymmetry that the structure's symmetry forbids. Where it makes a site's atoms differ, the largest is given. An NQR line leaves out the hyperfine field of that order, which would split it.", "The remaining notes are on the crystal's structure and ground state.", "r²SCAN can give a metal moments that are too large, or that the real one lacks, and can choose the wrong order."], "caution": "Some of these results are doubtful; see the notes after them.", "structure": {"cell": {"a": 10.662, "b": 8.641, "c": 4.584, "beta": 112.15}, "sites": [["Mn", "2a", 0, 0, 0], ["Ir", "4i", 0.3164, 0, 0.0579], ["Ga", "4i", 0.1307, 0, 0.5406], ["Ga", "4i", 0.4233, 0, 0.66], ["Ga", "8j", 0.1335, 0.2219, 0.0122]], "relaxed_in": "r²SCAN", "starting_structure": "a calculated one from the Alexandria database"}, "values": {"sites": {"Mn": {"Vzz_1e21_V_per_m2": 5.07, "asymmetry": 0.48, "isotope": "55Mn", "quadrupole_coupling_size_MHz": 40.5, "highest_NQR_line_MHz": 11.6}, "Ir": {"Vzz_1e21_V_per_m2": 12.9, "asymmetry": 0.66, "Vzz_axis": "at 90° to its shortest bond (to Ga)", "isotope": "191Ir", "quadrupole_coupling_size_MHz": 255, "highest_NQR_line_MHz": 136}, "Ga1": {"Vzz_1e21_V_per_m2": -20.3, "asymmetry": 0.42, "isotope": "69Ga", "quadrupole_coupling_size_MHz": 83.7, "highest_NQR_line_MHz": 43.1}, "Ga2": {"Vzz_1e21_V_per_m2": 18.8, "asymmetry": 0.23, "isotope": "69Ga", "quadrupole_coupling_size_MHz": 77.6, "highest_NQR_line_MHz": 39.1}, "Ga3": {"Vzz_1e21_V_per_m2": 17.1, "asymmetry": 0.98, "isotope": "69Ga", "quadrupole_coupling_size_MHz": 70.7, "highest_NQR_line_MHz": 40.6}}}, "ground_state": {"method": "r²SCAN", "program": "dft", "energy_above_hull_meV_per_atom": 102, "magnetic_order": "antiferromagnetic"}, "notes_on_the_results": {"notes": ["By Löwdin's projections in the DFT code, Ir's d orbitals hold 8.09 electrons, and dxy + dx²−y² − (dxz + dyz)/2 − dz² is −0.08, with z along the axis of Vzz. These counts move charge from anions to cations, so they compare only between sites with like neighbours, and to about 0.03 electron. A positive imbalance makes Vzz more positive, but uneven p orbitals, which aren't counted, often outweigh it.", "The gradient at Ir is less sure than the known error says.", "At Mn, Ga1, Ga2 and Ga3, a coarser mesh of k-points may change the gradient by up to a quarter, or by 0.04 × 10²¹ V/m² where it is small.", "Where the asymmetry is near 1, Vzz's sign and axis say little."]}, "run_times": {"this_property": ["r²SCAN single point with electric field gradients (22 atoms, 486 k-points, spin-polarised): 82 s on 16 vCPUs (Intel Xeon).", "r²SCAN single point with electric field gradients on a coarser k-mesh as a check (22 atoms, 245 k-points, spin-polarised): 93 s on 16 vCPUs (Intel Xeon).", "r²SCAN single point (22 atoms, 245 k-points, spin-polarised): 1.7 min on 16 vCPUs (AMD EPYC).", "Together these used 73 vCPU-minutes."]}}